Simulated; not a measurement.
{"material": "amorphous Ta₈₇Te₁₃ oxide", "nominal_atomic_percent": {"O": 70.89, "Ta": 25.33, "Te": 3.78}, "how_its_cells_were_made": "The learned potential PET-MAD-S 1.6 cooled 6 melts of about 102 atoms (starting temperature 4000 to 4500 K) at 88 to 99 K/ps, with its pressure corrected to DFT's, to 45% of their starting temperature, and then to 300 K in a few ps. VASP, in r²SCAN+rVV10 without spin, then relaxed each glass's atoms and volume at 0 K. Springs kept the hot anions from pairing. So fast a quench leaves more disorder than a real glass has, and the composition may really crystallise or unmix.", "cell": "Number 6 of 6. One cell's values scatter about the glass's.", "atoms_in_the_cell": {"O": 73, "Ta": 26, "Te": 4}, "structure": {"method": "A learned potential's quench, last relaxed in r²SCAN+rVV10 by our DFT code.", "cubic_cell_side_angstrom": 11.495, "positions_angstrom": {"O": [[0.83, 9.51, 4.06], [2.81, 10.13, 6.18], [0.69, 10.76, 11.12], [10.26, 2.64, 5.36], [3.96, 11.12, 8.15], [3.2, 9.62, 2.49], [5.76, 2.38, 2.45], [1.84, 0.73, 4.99], [10.75, 0.05, 8.48], [7.02, 4.77, 2.61], [1.61, 3.37, 5.89], [3.75, 0.33, 1.39], [7.45, 1.92, 5.07], [1.78, 1.11, 7.89], [5.68, 10.69, 10.54], [3.77, 5.54, 7.28], [6.59, 3.55, 7.17], [1.12, 9.01, 1.39], [0.82, 3.89, 3.48], [9.92, 5.58, 1.03], [10.51, 0.94, 2.98], [1.63, 9.97, 8.68], [9.25, 6.7, 9.65], [3.26, 2.57, 3.22], [1.28, 0.06, 2.23], [4.93, 2.0, 11.15], [2.43, 2.7, 0.69], [5.99, 11.39, 6.2], [0.76, 5.33, 8.25], [4.48, 4.58, 1.02], [7.79, 4.55, 5.19], [8.28, 10.13, 6.9], [2.43, 4.43, 10.14], [4.12, 1.92, 6.16], [6.95, 8.17, 10.43], [8.03, 0.39, 9.92], [8.68, 6.57, 6.36], [1.34, 5.14, 0.93], [8.6, 4.13, 9.04], [5.87, 7.08, 2.52], [7.4, 5.56, 11.46], [0.6, 1.92, 10.16], [4.92, 6.86, 0.03], [4.55, 8.69, 9.09], [11.16, 3.11, 1.23], [3.23, 5.18, 4.65], [8.1, 1.19, 7.49], [5.26, 3.6, 4.75], [2.81, 0.3, 10.43], [5.54, 1.53, 8.56], [5.65, 9.31, 1.24], [9.04, 9.52, 9.41], [10.12, 4.67, 6.96], [7.71, 0.89, 1.21], [8.65, 2.53, 2.99], [10.18, 5.03, 3.85], [9.97, 0.42, 0.27], [3.51, 7.72, 4.13], [2.75, 6.87, 10.27], [8.8, 3.21, 0.11], [6.01, 6.37, 5.16], [5.61, 9.82, 4.09], [4.38, 8.13, 6.61], [3.35, 9.34, 11.39], [2.09, 7.55, 7.85], [0.44, 6.0, 5.66], [6.96, 6.07, 8.24], [11.0, 4.5, 10.43], [10.57, 0.01, 5.25], [8.2, 11.11, 4.14], [0.49, 6.77, 2.87], [7.64, 8.38, 4.92], [2.95, 7.04, 1.72]], "Ta": [[7.17, 10.14, 5.28], [2.22, 10.61, 0.8], [8.96, 11.12, 8.38], [11.23, 5.12, 2.27], [4.25, 6.59, 5.59], [4.64, 0.58, 9.93], [2.5, 5.86, 8.65], [7.97, 4.79, 7.37], [0.55, 11.36, 3.95], [3.3, 3.33, 4.86], [6.79, 3.26, 3.76], [0.98, 3.42, 11.13], [3.19, 9.18, 7.81], [9.53, 2.0, 1.32], [5.08, 8.75, 10.91], [0.94, 0.07, 9.45], [4.09, 2.12, 1.41], [6.4, 1.66, 6.9], [6.07, 5.69, 1.23], [9.32, 1.24, 4.49], [3.04, 5.83, 0.34], [4.85, 8.75, 2.84], [11.48, 4.08, 5.14], [9.18, 4.92, 10.71], [1.73, 8.19, 2.9], [2.93, 0.48, 6.64]], "Te": [[7.94, 6.44, 4.59], [10.98, 6.34, 7.24], [7.93, 7.85, 8.88], [8.26, 11.01, 0.1]]}}, "density": {"method": "The volume that VASP's r²SCAN+rVV10 gave after the learned potential's quench.", "known_error": "It was 4% from the measured density (root mean square) in 45 oxide glasses and dense films.", "g_per_cm3": 6.98}, "thermal_conductivity": {"method": "Calculated by the harmonic theory of Allen and Feldman, in r²SCAN+rVV10 without spin, by our plane-wave PAW DFT code. That relaxed the cell's atoms again at its volume, to 0.003 eV/Å, and found its force constants by perturbation theory, at 500 eV and Γ. They were interpolated to 4×4×4 wavevectors, with the long-ranged forces of the Born charges. A mode's diffusivity sums its couplings to the others by the heat flux, and we gave that sum's delta function a Gaussian's standard deviation of 1.1 meV, which is four spacings of the lower half of the modes. The modes have Bose–Einstein statistics, and the structure is frozen at every temperature. Anharmonicity, the long free paths of sound waves, any electrons' heat and a film's interfaces are left out.", "known_error": "It usually reads low, and it failed its check on films. For about 55 bulk oxide glasses at room temperature, it gave a median 0.8 of the measured value, and 0.65 to 1.1 for eight in ten. About a quarter of those were measured as diffusivities, which we multiplied by our own heat capacities. For 19 oxide and nitride films the median was 0.8 too, but that range was 0.5 to 1.6, and it predicted the changes between one laboratory's films no better than assuming none. In–Zn and In–Ga–Zn oxides read 0.45 to 0.75, and no oxide of Hf or Zr could be checked. Other temperatures are nearly unchecked, and the cold values can be much lower still, as Si₃N₄'s was at 100 K.", "at_300_k_w_per_m_k": 0.603, "along_x_y_and_z_at_300_k_w_per_m_k": [0.578, 0.628, 0.603], "by_temperature_w_per_m_k": {"100 K": 0.31, "150 K": 0.418, "200 K": 0.498, "250 K": 0.558, "300 K": 0.603, "400 K": 0.664, "500 K": 0.7, "600 K": 0.722}}, "dielectric_response": {"method": "Perturbation theory in r²SCAN+rVV10 by our DFT code, on a shifted 2×2×2 mesh, with the ions' part from the harmonic modes at Γ. One soft mode can dominate that part in a cell.", "known_error": "These weren't themselves checked against measurements. In 356 oxide cells both constants were a median 2% above those of a method in VASP, whose static constant erred by about 25% against measured oxides. That one was 1.6 to 1.8 times too high for five of nine films with much La or Zr, and only 0.4 to 0.6 of the four highest measured constants, those of Nb₂O₅, SrTa₂O₆, LaLuO₃ and a bismuth borate.", "electronic_dielectric_constant": 4.19, "static_dielectric_constant": 19.7, "mean_born_charges_e": {"O": -2.48, "Ta": 6.29, "Te": 4.29}}, "run_times": ["r²SCAN+rVV10 relaxation, perturbation theory with a field and Allen–Feldman sums in our DFT code (103 atoms): 631 s on 16 vCPUs (AMD EPYC)."]}